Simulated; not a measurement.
{"formula": "La2Sc2Ge2H", "space_group": "I4/mmm", "property": "optical response and colour of a metal", "method": {"name": "r²SCAN", "program": "dft", "known_error": "In our tests on 21 metals, its reflectance near 633 nm missed the measured one by 4 percentage points in the median, but by 19 to 28 in copper, TiN and AuAl₂, and in an earlier test by 38 in VN."}, "notes": ["The spectrum is that of independent particles, without local fields or spin–orbit coupling. The free electrons' damping isn't calculated, but taken as 0.1 eV. The transitions between bands are smeared by 0.1 eV, and their lifetimes, which would smooth peaks and dips, are left out.", "A reflectance is a flat surface's at normal incidence, and the colour is that of its mirror reflection in daylight. They and ε are means over polarisations. The film is free-standing and has that mean ε, and the sunlight is AM1.5G. The sphere is far smaller than the wavelength, and a value for a range is a mean over photon energy.", "These are the figures of the magnetic order that is given, and can change much with that order. The plasma energy and colour can be far off if the moments are false. r²SCAN misplaces the f levels of La, so the transitions from or to them are unreliable.", "The lowest plasmon is taken as the first energy at which ε₁ rises through zero with an ε₂ under 2, or under 5 if that zero is sharp. The strongest peak of energy loss can lie far higher. Over 8 eV ε₁ often grazes zero, so the plasmon can be many eV wide, and another zero could have counted. Its energy hasn't been tested against measurement.", "The remaining notes are on the crystal's structure and ground state.", "r²SCAN can give a metal moments that are too large, or that the real one lacks, and can choose the wrong order."], "structure": {"cell": {"a": 4.364, "c": 16.306}, "sites": [["La", "4e", 0, 0, 0.1778], ["Sc", "4c", 0, 0.5, 0], ["Ge", "4e", 0, 0, 0.3814], ["H", "2a", 0, 0, 0]], "relaxed_in": "r²SCAN", "starting_structure": "a calculated one from the Alexandria database"}, "values": {"unscreened_plasma_energy_of_free_electrons_eV": 2.19, "least_unscreened_plasma_energy_over_polarisations_eV": 1.5, "polarisation_of_plasmon_and_onset": "across c", "lowest_plasmon_eV": 13.95, "interband_onset_eV": null, "reflectance_percent": {"450 nm": 42, "550 nm": 45, "633 nm": 46, "650 nm": 47}, "permittivity_at_633_nm": {"ε1": 5.8, "ε2": 17}, "interband_ε2": {"0.5 eV": 22, "0.75 eV": 18, "1 eV": 16, "1.25 eV": 14, "1.5 eV": 18, "2 eV": 16, "3 eV": 11, "5 eV": 8.6}, "colour_CIELAB": {"L*": 73, "a*": 1, "b*": 4, "C*": 4}, "sunlight_absorbed_by_an_opaque_piece_percent": 55, "daylight_through_a_10_nm_film_percent": 30, "width_of_hyperbolic_range_eV": 0.0, "absorption_of_a_small_sphere_in_water_um2_per_um3": {"400 to 700 nm": 16, "700 to 1350 nm": 4.9}, "mean_interband_ε2_from_800_to_2500_nm": 17}, "ground_state": {"method": "r²SCAN", "program": "dft", "energy_above_hull_meV_per_atom": 5, "magnetic_order": "ferromagnetic"}, "notes_on_the_results": {"notes": ["The free electrons' plasma energy is 2.19 eV (2.5 across c and 1.5 along c). The plasmon is given for light polarised across c, where the crystal conducts best. That polarisation's ε₁ first rises through zero at 0.57 eV, but with an ε₂ of 20 that is too damped to count as a plasmon. The lowest zero that is sharp, or has little loss, is the plasmon at 13.95 eV.", "Up to 8 eV, the mean ε₂ of the transitions between bands has a local peak of 19 at 1.6 eV. For light polarised across c, the ε₂ of the transitions between bands is already over 1 at 0.3 eV, the lowest energy that is looked at, so no onset is given. A clear window, in which it stays under 1 just above the plasmon, is looked for only where the plasmon lies under 5 eV.", "The absorption of a small sphere of it in water has no strong, clear peak between 0.5 and 5 eV, but rises to 50 μm² per μm³ by 5 eV. The sphere's plasmon needs ε₁ near −3.5 and a small ε₂.", "From 5.46 eV to 5.84 eV, ε₁ is negative for one polarisation and positive for another, and that is the widest of several such stretches. But to count as hyperbolic it has to be larger in size than ε₂ in both, and no such range is 0.05 eV wide. Within that stretch it comes nearest at 5.69 eV, where ε is −1.3 + 8.8i across c and 1.5 + 9.5i along c."]}, "run_times": {"this_property": ["r²SCAN single point with independent-particle optics (7 atoms, 576 k-points, 119 bands, k·p interpolation between the k-points, spin-polarised): 2.8 min on 4 vCPUs (Intel Xeon)."]}}